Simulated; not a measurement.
{"formula": "LaNi4Zn2", "space_group": "I4/mmm", "property": "relaxed structure and formation energy", "method": {"name": "r²SCAN", "program": "dft", "known_error": "On alloys and other crystals with few anions or none in our tests, it missed measured formation enthalpies by 0.05 eV per atom and volumes by 1.5% on average. Its competing phases and elements may have used any of our builds. Put on one zero, their energies agreed within 0.13 meV per atom in nine of ten, but about one magnetic run in fifty ended in another state."}, "notes": ["A learned potential took the relaxation's first steps, and DFT finished it. No distortion of lower symmetry was looked for, except any that an order of spins or orbitals brings, so the crystal may be unstable against one.", "The hull is built from a list of measured and predicted phases of these elements, in the same method. Most of those were relaxed by a learned potential and then loosely by DFT, which in a few left the potential's cell as it was.", "In our tests the cohesive energies of 22 transition metals missed by 0.4 eV per atom on average, and a compound carries its elements' errors in proportion.", "The states at the Fermi level are averaged over about 0.1 eV.", "The formation energy is relative to double hcp La, ferromagnetic fcc Ni and hcp Zn.", "Our list of phases has no other structure of this formula, so none was compared."], "values": {"formation_energy_eV_per_atom": -0.209, "energy_above_hull_meV_per_atom": 114, "cohesive_energy_eV_per_atom": 3.85, "band_gap_eV": 0.0, "states_at_fermi_level_per_eV_per_atom": 0.62, "unenhanced_sommerfeld_coefficient_mJ_per_K2_per_mol_of_atoms": 1.46, "density_g_per_cm3": 8.46, "volume_Å3_per_atom": 14.14, "magnetic_order": "none", "dimensions_of_bonding": 3, "is_polar": false, "nearest_neighbours_Å": {"Ni–Ni": 2.4, "Zn–Zn": 2.54, "La–Ni": 2.72}, "neighbours": {"La": "12 Ni (4 at 2.72 and 8 at 3.05 Å) and 8 Zn at 3.37 Å", "Ni": "4 Ni (2 at 2.40 and 2 at 2.73 Å), 4 Zn at 2.60 Å and 3 La (1 at 2.72 and 2 at 3.05 Å)", "Zn": "2 Zn at 2.54 Å, 8 Ni at 2.60 Å and 4 La at 3.37 Å"}, "lowest_mixture_of_other_formulas": [{"formula": "LaNi3Zn2", "space_group": "P6/mmm", "share_of_atoms": 0.429, "formation_energy_eV_per_atom": -0.365, "structure_is_by_analogy": true}, {"formula": "LaNi4Zn", "space_group": "Cmmm", "share_of_atoms": 0.429, "formation_energy_eV_per_atom": -0.304, "structure_is_by_analogy": true}, {"formula": "NiZn", "space_group": "P4/mmm", "share_of_atoms": 0.143, "formation_energy_eV_per_atom": -0.254, "structure_is_from": "the Materials Project"}], "energy_above_that_mixture_meV_per_atom": 114}, "structure": {"cell": {"a": 6.249, "c": 5.07}, "sites": [["La", "2a", 0, 0, 0], ["Ni", "8h", 0.3079, 0.3079, 0], ["Zn", "4d", 0, 0.5, 0.25]], "relaxed_in": "r²SCAN", "before_relaxation": {"source": "a calculated one from the Alexandria database", "space_group": "I4/mmm", "cell": {"a": 6.329, "c": 5.109}, "sites": [["La", "2a", 0, 0, 0], ["Ni", "8h", 0.3079, 0.3079, 0], ["Zn", "4d", 0, 0.5, 0.25]]}}, "notes_on_the_results": {"notes": ["No lower state came from starting with parallel or opposed spins."]}, "run_times": {"relaxation_and_ground_state": ["The learned potential PET-OMat, first guess at the structure, which DFT may not use (7 atoms): 7 s on 4 vCPUs (Intel Xeon).", "r²SCAN single point, 12 runs: from 6 s (7 atoms, 320 k-points, light settings) to 20 s (14 atoms, 160 k-points, spin-polarised, light settings) on 4 vCPUs (Intel Xeon), summing to 2.5 min.", "r²SCAN relaxation (7 atoms, 360 k-points, 6 steps): 18 s on 4 vCPUs (Intel Xeon).", "r²SCAN single point with band energies (7 atoms, 8×8×8 k-mesh, bands at 216 k-points): 19 s on 4 vCPUs (Intel Xeon).", "Together these used 13 vCPU-minutes."]}}